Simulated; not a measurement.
{"property": "core-level binding energies and their shifts (XPS)", "molecule": "IMe", "molecule_name": "1,3-dimethylimidazol-2-ylidene", "structure_from": "One conformer of a single free molecule, which r²SCAN+rVV10 in our DFT code relaxed from the learned potential OrbMol's. Some such vapours are largely dimers, and some of these compounds may never have been made.", "definition": "A binding energy is the energy that takes one electron out of that atom's core shell, with the other electrons relaxed and the nuclei held, as in the main line of an X-ray photoelectron spectrum (XPS). It counts from the vacuum level. A shift is this line less the other, so that a positive one is a higher binding energy. Its initial-state part is the change in the depth of the shell's Kohn–Sham level without a hole, and its final-state part is the rest, which is negative where the hole is better screened. Satellites, multiplets and vibrations are left out.", "method": "Plane-wave PAW DFT in VASP 6.6.1, in r²SCAN, HSE06, RPBE and PBEsol, all on that one structure, with a cutoff of 450 eV, real-space projectors, Gaussian smearing of 0.05 eV and a cube 17 Å wide, with the Coulomb kernel cut off. The PAW files are C, N_GW and H. Each energy is the difference of two self-consistent total energies, with and without the hole (ΔSCF). The hole is spherical and has no spin, and the rest of the core is frozen. The runs have no spin. The electron leaves the molecule. With a hole the bands' fillings are held, with few or no empty bands, so VASP's warnings of too few bands and of their order are expected. The energy is minimised until a step gains under 3 meV, or for at most 40 steps (twice, if those still gain over 30), in PBEsol from the ground state's orbitals, and then in each other functional from the last one's. That aims at the state which grows out of the ground state, though where the hole pulls an empty level down, electrons can drift into it. Charges are Bader's, from critic2, and count the hole's own. They're only a rough guide to a shift, since a hole makes its atom's basin swell, and the border between two atoms of one element moves easily.", "scale": "The calculation gives only differences, so each functional is made to match one measured line of each element, which no shift depends on: C 1s at 290.84 eV in CH4 gas (as given by Wang and Chong, 2025); N 1s at 405.52 eV in NH3 gas (as given by Jana and Herbert, 2023).", "known_errors": "Our lab check was on free molecules. r²SCAN missed 90 measured shifts between two gases or two atoms of one by 0.14 eV on average, or 7% of their mean size (HSE06 by 0.16 eV, RPBE by 0.21 eV and PBEsol by 0.17 eV), and by 0.8 at most, and had the right sign in 86 of the 86 of 0.2 eV or more. That met our own marks. On the molecules by which we chose the PAW files, r²SCAN's shifts differed on average from those of all-electron PySCF, whose whole core relaxes, by 0.05 eV for C (1%; 10 molecules; 0.03 eV in the final-state part alone) and 0.04 eV for N (1%; 8 molecules; 0.02 eV in the final-state part alone). A line also depends on its structure: bonds 0.02 Å shorter moved one molecule's Hf 4f by 0.22 eV.", "lines": [{"line": "C 1s", "atom": "C1", "which_is": "C bonded to 3 H and N", "atoms_like_it_with_itself": 2, "bond_lengths_ang": {"H": [1.09, 1.09, 1.09], "N": [1.45]}, "binding_energy_eV": {"r²SCAN": 291.75, "HSE06": 291.77, "RPBE": 291.67, "PBEsol": 291.73}, "shifts": [{"from": "free CH4's C bonded to 4 H", "eV": {"r²SCAN": 0.91, "HSE06": 0.93, "RPBE": 0.83, "PBEsol": 0.89}, "initial-state_part_in_r²SCAN_eV": 1.44, "final-state_part_in_r²SCAN_eV": -0.53}], "in_r²SCAN": {"bader_charge_without_and_with_the_hole_e": [0.37, -0.76]}}, {"line": "N 1s", "atom": "N2", "which_is": "N bonded to 3 C", "atoms_like_it_with_itself": 2, "bond_lengths_ang": {"C": [1.36, 1.38, 1.45]}, "binding_energy_eV": {"r²SCAN": 405.8, "HSE06": 405.84, "RPBE": 405.73, "PBEsol": 405.96}, "shifts": [{"from": "free NH3's N bonded to 3 H", "eV": {"r²SCAN": 0.28, "HSE06": 0.32, "RPBE": 0.21, "PBEsol": 0.44}, "initial-state_part_in_r²SCAN_eV": 1.87, "final-state_part_in_r²SCAN_eV": -1.59}], "in_r²SCAN": {"bader_charge_without_and_with_the_hole_e": [-1.36, -1.22]}}, {"line": "C 1s", "atom": "C3", "which_is": "C bonded to H, C and N", "atoms_like_it_with_itself": 2, "bond_lengths_ang": {"H": [1.08], "C": [1.35], "N": [1.38]}, "binding_energy_eV": {"r²SCAN": 290.88, "HSE06": 290.95, "RPBE": 290.78, "PBEsol": 290.97}, "shifts": [{"from": "free CH4's C bonded to 4 H", "eV": {"r²SCAN": 0.04, "HSE06": 0.11, "RPBE": -0.06, "PBEsol": 0.13}, "initial-state_part_in_r²SCAN_eV": 1.32, "final-state_part_in_r²SCAN_eV": -1.28}], "in_r²SCAN": {"bader_charge_without_and_with_the_hole_e": [0.42, -0.78]}}, {"line": "C 1s", "atom": "C4", "which_is": "C bonded to 2 N", "atoms_like_it_with_itself": 1, "bond_lengths_ang": {"N": [1.36, 1.36]}, "binding_energy_eV": {"r²SCAN": 290.05, "HSE06": 290.24, "RPBE": 289.95, "PBEsol": 290.19}, "shifts": [{"from": "free CH4's C bonded to 4 H", "eV": {"r²SCAN": -0.79, "HSE06": -0.6, "RPBE": -0.89, "PBEsol": -0.65}, "initial-state_part_in_r²SCAN_eV": 0.66, "final-state_part_in_r²SCAN_eV": -1.45}], "in_r²SCAN": {"bader_charge_without_and_with_the_hole_e": [0.81, 0.05]}}], "agreement_of_the_functionals": {"shifts_whose_sign_they_agree_on": 3, "shifts_whose_sign_they_disagree_on": 0, "other_shifts_within_0.1_eV_of_zero_in_one_or_more": 1, "their_mean_span": "0.20 eV, or 40% of the shifts' mean size"}, "structure": {"about": "In Å. The atoms with lines are numbered.", "atoms": ["C1 0.00 0.00 0.00", "N2 1.32 0.57 0.08", "C3 1.57 1.89 0.42", "C4 2.46 -0.14 -0.19", "C 4.84 0.54 -0.17", "N 3.43 0.81 0.01", "C 2.92 2.04 0.37", "H 5.25 1.16 -0.96", "H 5.38 0.72 0.76", "H 4.94 -0.51 -0.45", "H 3.54 2.90 0.56", "H 0.79 2.60 0.65", "H -0.51 0.06 0.96", "H -0.60 0.52 -0.75", "H 0.11 -1.04 -0.28"]}, "run_times": ["the ground state of a molecule in VASP, in PBEsol and then RPBE and then r²SCAN and then HSE06 (15 atoms): 199 s on 16 vCPUs (AMD EPYC).", "a core hole of a molecule in VASP, in PBEsol and then RPBE and then r²SCAN and then HSE06, 4 runs (15 atoms): 167 to 198 s each on 16 vCPUs (AMD EPYC, Intel Xeon)."]}